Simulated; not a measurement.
{"formula": "CdSnF6", "space_group": "R-3", "property": "point defect", "of": {"defect": "interstitial F"}, "method": {"name": "r²SCAN supercell at one k-point, searched from several starting structures in PBEsol, relaxed in VASP, given its energies by single points in our DFT code, corrected for its size, and set against HSE06's band edges", "program": "VASP 6.6.1 for the supercells' structures, with our DFT code for their energies, our DFT code for the band edges and the permittivity, and pydefect 0.10.1 for the correction", "known_error": "This sort of defect wasn't checked systematically, but donors' levels deeper than 0.1 eV were 0.4 eV from measured ones on average, and anion vacancies' 0.6 eV; formation energies were 0.5 eV off for Schottky and Frenkel pairs, nearly all in halides, and a like calculation of neutral oxygen vacancies was 0.8 eV off. All those tests but the oxygen vacancies' had VASP's energies for the supercells, and not our DFT code's. The cells weren't relaxed again in our DFT code, which would usually change the energies only slightly. A capture's relaxation and emission peak are more sensitive to that."}, "notes": ["Charges from +1 to −1 were calculated, in a supercell of 48 atoms whose images lie 9.5 Å apart. There, at one mean-value k-point, away from Γ, VASP relaxed eleven defect structures with PBEsol, and then, with r²SCAN, the best at each charge that the defect held. A relaxation stops, often at its first step in the second functional, once it is predicted to gain under 4 meV more in the first or 8 meV in the second, and that gain is counted. One that runs out of steps may have up to 50 meV left. The size correction (after Kumagai and Oba) uses a static permittivity of 5.4 to 6.0 by axis.", "The remaining notes are on the crystal's structure and ground state.", "The gap of a halide in r²SCAN is typically 25 to 35% too narrow, by our tests."], "caution": "Some of these results are doubtful; see the notes after them.", "values": {"host_band_gap_eV": 6.25, "stable_charges": [1, 0, -1], "transition_levels": [{"charges": "+1/0", "above_valence_band_eV": 1.3, "below_conduction_band_eV": 4.95}, {"charges": "0/-1", "above_valence_band_eV": 2.4, "below_conduction_band_eV": 3.85}], "formation_energy_with_fermi_level_at_valence_band_top_eV": {"+1": 0.79, "0": 2.09, "-1": 4.49}, "formation_energy_with_fermi_level_in_mid_gap_eV": 1.37, "growth_for_these_energies": {"favours_the_defect": "most", "chemical_potentials_from_elements_at_0_K_eV": {"F": -1.09}, "in_equilibrium_with": ["F₂ gas at 1000 K and 1 bar"]}, "opposite_growth": {"chemical_potentials_from_elements_at_0_K_eV": {"F": -3.19}, "in_equilibrium_with": ["solid CdF₂ from the Materials Project", "solid Sn₃F₈ from the Materials Project"], "adds_to_formation_energy_eV": 2.1}, "unpaired_electrons": {"+1": 0, "0": 1, "-1": 0}, "capture_of_a_carrier": {"charge_before": 0, "captures": "electron", "zero_phonon_line_eV": 3.85, "relaxation_energy_eV": null, "mean_phonon_energy_meV": null, "huang_rhys_factor": null, "classical_barrier_to_nonradiative_capture_eV": null, "emission_peak_if_radiative_eV": null, "emission_width_at_300_K_eV": null}}, "structure": {"cell": {"a": 5.287, "c": 14.849}, "sites": [["Cd", "3a", 0, 0, 0], ["Sn", "3b", 0, 0, 0.5], ["F", "18f", 0.0158, 0.3109, 0.5775]], "relaxed_in": "r²SCAN", "starting_structure": "a calculated one from the Materials Project"}, "ground_state": {"method": "r²SCAN", "program": "our DFT code", "energy_above_hull_meV_per_atom": 0, "magnetic_order": "none"}, "notes_on_the_results": {"notes": ["Aligned by the mean electrostatic potential, HSE06's valence-band top lies 1.00 eV below r²SCAN's, and its conduction-band bottom 0.38 eV above r²SCAN's, whose gap is 4.87 eV with the supercell's settings. These values leave out spin–orbit coupling, which hardly changes the ground state's gap. Unless it is said below, a deep level stays put while those edges move, so its depth changes by that edge's shift.", "The formation energies and levels are from single points in our DFT code with r²SCAN, at the same k-point, on the structures that VASP relaxed: the perfect cell's and the defect's at charges of +1, 0 and −1. The elements' energies are our DFT code's too, as the chemical potentials are. The structures, the spins, the orbitals that decide which states count and the relaxation that follows a capture are VASP's. So are r²SCAN's own gap and band edges above, and the energy by which the perfect crystal traps a carrier, which therefore compares only roughly with the energies here.", "At a charge of −1, it has 1 Sn at 2.06 Å, 1 Cd at 2.27 Å and 2 F at 2.39 to 2.46 Å, and one F atom has moved 0.9 Å away from it. At a charge of 0, with one unpaired electron and 90% of the atoms' spin on two F, it has 1 F at 1.95 Å, 1 Sn at 2.16 Å and 1 Cd at 2.32 Å, and one F atom has moved 0.9 Å away from it. At a charge of +1, it has 2 F at 1.66 to 1.75 Å.", "From its element at 0 K, whatever else that would form, it costs 1.09 eV less.", "At a charge of 0 the defect can capture an electron from the conduction-band bottom, which frees 3.85 eV. The energy that the atoms then give to phonons is too sensitive to the small forces that were left on the initial structure, so it isn't given, and nor is what follows from it. Any error in HSE06's gap passes into these energies.", "F₂ is taken as no richer than at 1000 K and 1 bar, and all else is at 0 K. With the Fermi level less than 1.76 eV below the conduction-band bottom its energy is below zero, so it would form until it had pushed the Fermi level back.", "By this method, the last hole at a charge of +1 is bound hardly more deeply, if at all, than one that traps itself in the perfect crystal, which gains 1.47 eV with its self-interaction avoided. So it may belong or pass to the host, and that charge may not be stable. Each charge's spin was chosen at a k-point that splits degenerate levels, and in PBEsol unless another came close there, so a higher one may be the true one. Only its likeliest places were calculated, so a lower one may have been missed. Only the nearest neighbours are listed, so longer bonds may be left out. HSE06 often makes so wide a gap too narrow, by a few tenths of an eV or, in the widest, by over 2 eV, so levels may lie further from one edge or both than is given, and one just inside the true gap may be missed. The edges' error also passes into the formation energies of charged states, and of those with a shallow or localised carrier."]}, "run_times": {"this_property": ["Our DFT code, r²SCAN single point (8 atoms, 98 k-points): 4 s on 4 vCPUs (AMD EPYC 9R45).", "Our DFT code, HSE06 single point with band energies (8 atoms, 50 k-points, bands at 1 k-point): 19 s on 16 vCPUs (AMD EPYC).", "Our DFT code, r²SCAN single point with band energies (8 atoms, 196 k-points, bands at 4 k-points): 7 s on 4 vCPUs (Intel Xeon).", "Our DFT code, r²SCAN DFPT Γ-point phonons, permittivity and Born charges with their ground state (8 atoms, 98 k-points, further k-points of its own for the field's response): 18 s on 16 vCPUs (AMD EPYC).", "pydefect, finite-size charge corrections, 14 runs: 2 to 3 s each on 4 vCPUs (AMD EPYC), summing to 35 s.", "Our DFT code, r²SCAN single point, 4 runs (1 k-point): from 16 s (49 atoms, charged cell) to 29 s (48 atoms) on 4 vCPUs (Intel Xeon), summing to 88 s.", "Its runs, timed or not, include those on the perfect crystal, and any on an element, but not those behind its hull of competing phases."]}}